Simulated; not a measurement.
{"formula": "RbGe2Br5", "space_group": "Cmcm", "property": "orbital make-up of the electronic states", "method": {"name": "r²SCAN+rVV10, with Löwdin's projections of the states", "program": "our DFT code", "known_error": "In our tests on 61 crystals, our DFT code and VASP agreed within 0.05 eV on a centre and 1 point on a share nine times in ten, but another choice of orbitals often changes a share by 10 to 60% of itself, and typically moves a centre by 0.1 eV, or by 0.3 for an early metal's d and 0.7 for a metal's p."}, "notes": ["Our DFT code projects the states on free atoms' orbitals, made orthogonal by Löwdin's method, and our own script averages over energy, so counts and shares are approximate.", "A shell's centre is the mean energy of the middle 80% of its filled states, over all its element's atoms, and its marks are the means around their 10% and 90% points. Its count includes its share of the bonds, so a formally empty shell has one too.", "Energies are from the valence-band top, and states are counted down to −17 eV. A shell may have gaps between its marks, so its centre is a mean and needn't be a level. Weight in a distant band can pull a mark far out, and the centre too.", "The shares of the highest filled and the lowest empty state are means over any states that are degenerate with them. Those within 0.3 eV can differ, since a flatter band nearby can outweigh that state.", "The rest of the states lies in shells that aren't named, such as most elements' outer s, or in no orbital, as between the atoms. Most metals' empty p shells aren't projected on, so their neighbours' counts and shares take in part of that weight.", "These states are calculated without spin–orbit coupling, which would split Br 4p and Rb 4p.", "The remaining notes are on the crystal's structure and ground state.", "The gap of a halide in r²SCAN+rVV10 is typically 25 to 35% too narrow, by our tests."], "values": {"filled_shells": {"Rb 4p": {"electrons_per_atom": 6.0, "centre_eV": -10.31, "lower_mark_eV": -10.4, "upper_mark_eV": -10.3}, "Ge 4s": {"electrons_per_atom": 1.9, "centre_eV": -6.65, "lower_mark_eV": -9.7, "upper_mark_eV": -0.9}, "Ge 4p": {"electrons_per_atom": 1.7, "centre_eV": null, "lower_mark_eV": null, "upper_mark_eV": -2.0}, "Br 4p": {"electrons_per_atom": 5.4, "centre_eV": -2.57, "lower_mark_eV": -4.7, "upper_mark_eV": -1.4}}, "shares_within_0.3_eV_of_the_valence_band_top_percent": {"Br 4p": 64, "Ge 4s": 29, "Ge 4p": 6, "the rest": 2}, "shares_within_0.3_eV_of_the_conduction_band_bottom_percent": {"Ge 4p": 81, "Br 4p": 6, "Ge 4s": 1, "the rest": 12}, "shares_of_the_highest_filled_state_percent": {"Br 4p": 66, "Ge 4s": 30, "Ge 4p": 3, "the rest": 1}, "shares_of_the_lowest_empty_state_percent": {"Ge 4p": 86, "Br 4p": 1, "the rest": 12}}, "structure": {"cell": {"a": 5.558, "b": 12.369, "c": 14.545}, "sites": [["Rb", "4c", 0, 0.008, 0.25], ["Ge", "8f", 0, 0.3588, 0.0652], ["Br", "4c", 0, 0.2967, 0.25], ["Br", "8f", 0, 0.1467, 0.5531], ["Br", "8f", 0, 0.441, 0.6164]], "relaxed_in": "r²SCAN+rVV10", "starting_structure": "a calculated one from the Alexandria database"}, "ground_state": {"method": "r²SCAN+rVV10", "program": "our DFT code", "energy_above_hull_meV_per_atom": 29, "magnetic_order": "none"}, "notes_on_the_results": {"notes": ["Part of Ge 4p lies far down, among the s bands, which pull its lower mark down to −14.4 eV, and can pull its centre too, which comes out at −4.72 eV, so neither is given as a value.", "The highest energy at which Rb 4p holds most of the states is −10.25 eV, and the next band begins 1.55 eV above that.", "The remaining notes are on the crystal's structure and ground state.", "The crystal lies 29 meV per atom above another structure of this formula, one built by analogy in space group Ima2."]}, "run_times": {"this_property": ["Our DFT code, r²SCAN+rVV10 single point with density of states (16 atoms, 75 k-points, 484-point k-mesh for the density of states): 87 s on 16 vCPUs (Intel Xeon)."]}}